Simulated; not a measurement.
{"formula": "CdZn4O5", "space_group": "I-4m2", "property": "point defect", "of": {"defect": "In on Cd's site"}, "method": {"name": "HSE06 supercell at one k-point, with the atoms held where r²SCAN left them after a search in PBEsol, and corrected for its size", "program": "VASP 6.6.1, with our DFT code for the band gap and the permittivities, and pydefect 0.10.1 for the correction"}, "notes": ["Charges from +1 to −1 were calculated, in a supercell of 90 atoms whose images lie 9.8 Å apart. There, at one mean-value k-point, away from Γ, VASP relaxed nine defect structures with PBEsol, and then, with r²SCAN, the best at each charge that the defect held. A relaxation stops, often at its first step in the second functional, once it is predicted to gain under 4 meV more in the first or 8 meV in the second, and that gain is counted. One that runs out of steps may have up to 50 meV left. The size correction (after Kumagai and Oba) uses a static permittivity of 10.1 to 10.4 by axis.", "Only the nearest neighbours are listed, so longer bonds may be left out.", "A shallow level's depth isn't the hybrid's own, since the model takes its mass and permittivity from the study in r²SCAN.", "The remaining notes are on the crystal's structure and ground state.", "The gap of an oxide of Zn, Cd, In or tetravalent Sn in r²SCAN is often half the real one."], "caution": "Some of these results are doubtful; see the notes after them.", "values": {"host_band_gap_eV": 1.89, "stable_charges": [1, 0], "transition_levels": [{"charges": "+1/0", "above_valence_band_eV": 1.86, "below_conduction_band_eV": 0.02, "kind": "shallow donor"}]}, "structure": {"cell": {"a": 3.276, "c": 23.46}, "sites": [["Cd", "2a", 0, 0, 0], ["Zn", "4e", 0, 0, 0.2028], ["Zn", "4e", 0, 0, 0.3914], ["O", "2c", 0, 0.5, 0.25], ["O", "4f", 0, 0.5, 0.0615], ["O", "4f", 0, 0.5, 0.6557]], "relaxed_in": "r²SCAN", "starting_structure": "a calculated one, made by putting other elements into a structure from the Materials Project or the Crystallography Open Database and relaxing it with the learned potential PET-OMat"}, "ground_state": {"method": "r²SCAN", "program": "our DFT code", "energy_above_hull_meV_per_atom": 38, "magnetic_order": "none"}, "notes_on_the_results": {"notes": ["VASP then ran HSE06 on two of the defect's structures and on the perfect cell, with the atoms held. Those are the states that were stable in r²SCAN or might become so, and the hybrid hasn't tested any other charge. The valence-band top is the perfect cell's highest level, moved by r²SCAN's step from its k-point to the true top, and the gap of 1.9 eV is HSE06's by our DFT code.", "As the Fermi level rises through the gap, the defect's charge goes from +1 to 0. (+1/0) is shallow: no deeper state of its electron was found, and a hydrogen-like model with a calculated band mass of 0.17 free-electron masses binds it by roughly 0.021 eV. No negative state was found to be stable in the gap.", "Counting from the valence-band top, the study from r²SCAN's energies, in the same gap, has (+1/0) shallow, about 0.021 eV from the conduction-band bottom by a hydrogen-like model.", "At a charge of +1, it has 4 O at 2.08 Å, where Cd had 4 O at 2.18 Å.", "At a charge of −1 the extra electrons spread widely from each of the search's usual starting structures that settled in PBEsol, whose conduction band lies too low. So three distorted starting structures were relaxed again at a k-point where that band lies 0.96 eV higher. None gave a settled structure with those electrons localised in the gap. A DX centre isn't ruled out."], "on_the_method": {"known_error": "Twenty donors' levels were 0.13 eV from measured ones on average, but the eight deeper than 0.1 eV were 0.3 off and the worst 1.2."}}, "run_times": {"this_property": ["Our DFT code, r²SCAN single point (10 atoms, 81 k-points): 4 s on 4 vCPUs (Intel Xeon 6975P-C).", "Our DFT code, HSE06 single point (10 atoms, 144 k-points): 15 min on 16 vCPUs (AMD EPYC).", "Our DFT code, r²SCAN single point with band energies (10 atoms, 243 k-points, bands at 4 k-points): 8 s on 4 vCPUs (AMD EPYC 9R45).", "Our DFT code, r²SCAN DFPT Γ-point phonons, permittivity and Born charges with their ground state (10 atoms, 288 k-points, 1,944-point k-mesh for the density and further k-points of its own for the field's response): 9.3 min on 4 vCPUs (Intel Xeon 6975P-C).", "pydefect, finite-size charge corrections, 9 runs: 2 to 3 s each on 4 vCPUs (AMD EPYC), summing to 19 s.", "Its runs, timed or not, include those on the perfect crystal, and the semilocal search for the defect's structures."]}}